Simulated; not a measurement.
{"formula": "PdTeSe3", "space_group": "P-1", "property": "spin–orbit splittings at the band edges", "method": {"name": "r²SCAN with spin–orbit coupling", "program": "dft", "known_error": "In our tests on 11 semiconductors with no atom heavier than tellurium, r²SCAN's split-off energies were typically 5% under the measured ones (in Carrier and Wei, arXiv:cond-mat/0403409), while its gaps are usually too narrow, and its spin splittings have had only one test against measurement (Sakano et al., arXiv:1205.3005)."}, "notes": ["The bands, and so the gap, were made self-consistent with spin–orbit coupling, with no atom moved.", "The crystal has an inversion, which with time reversal keeps every level twofold, so no band's spins are split.", "Coordinates of k are in the reciprocal axes of the conventional cell.", "The remaining notes are on the crystal's structure and ground state.", "Without spin–orbit coupling, a narrow gap in r²SCAN+rVV10 of a compound of Sb, Te, Hg or Tl can be too wide as well as too narrow."], "structure": {"cell": {"a": 5.864, "b": 6.692, "c": 6.877, "alpha": 90.09, "beta": 85.24, "gamma": 86.63}, "sites": [["Pd", "1a", 0, 0, 0], ["Pd", "1b", 0, 0, 0.5], ["Te", "2i", 0.2071, 0.4749, 0.2357], ["Se", "2i", 0.1191, 0.2409, 0.7334], ["Se", "2i", 0.1341, 0.7525, 0.7347], ["Se", "2i", 0.3771, 0.0056, 0.146]], "relaxed_in": "r²SCAN+rVV10", "starting_structure": "a calculated one from the Alexandria database"}, "values": {"r²SCAN_gap_without_the_coupling_eV": 0.17, "r²SCAN_gap_with_the_coupling_eV": 0.17, "valence_top_at": "near k = (0.02, 0.49, 0.1)", "conduction_bottom_at": "zone-boundary point k = (0.5, 0, 0.5)", "valence_spin_splitting_meV": 0, "valence_spin_splitting_coefficient_α_eV_Å": 0, "conduction_spin_splitting_meV": 0, "conduction_spin_splitting_coefficient_α_eV_Å": 0}, "ground_state": {"method": "r²SCAN+rVV10", "program": "dft", "energy_above_hull_meV_per_atom": 69, "magnetic_order": "none"}, "notes_on_the_results": {"notes": ["Without the coupling, neither edge is a threefold level that lies clear of the other bands, so no split-off energy is given."]}, "run_times": {"this_property": ["r²SCAN single point (10 atoms, 36 k-points): 9 s on 4 vCPUs (AMD EPYC).", "r²SCAN single point (10 atoms, 160 k-points): 12 s on 16 vCPUs (AMD EPYC).", "r²SCAN single point with band energies, 3 runs (10 atoms, 90 k-points): from 11 s (bands at 45 k-points) to 17 s (bands at 251 k-points) on 16 vCPUs (AMD EPYC), summing to 40 s.", "r²SCAN+SOC single point with band energies (10 atoms, 60 k-points, with a search for the band edges over many further k-points): 40 s on 16 vCPUs (Intel Xeon).", "Together these used 25 vCPU-minutes."]}}